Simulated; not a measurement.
{"material": "amorphous SiO₂/largely crystalline HfO₂ with an oxide layer of Sr", "family": "dipole layers between amorphous silica and largely crystalline hafnia", "design": {"dopant": "Sr", "codopant": null, "share": 50}, "added_cations_1e14_per_cm2": {"Sr": 7.26}, "method": "Learned potentials made this structure. NEP89 quenched the two films, and PET-MAD relaxed them, and then, with every mass set to 25 u, melted the middle of the stack at 5000 K, held it at 3200 K for 4.5 ps, cooled it to 1400 K in 9 ps and then to 100 K, and relaxed it. r²SCAN at 500 eV (PAW, Γ point, dipole correction) then relaxed it for up to 12 steps, towards 0.12 eV/Å. Atoms tagged 0 stayed where the potentials put them, and those tagged 2 moved as one body. The undoped stacks' and crystalline oxides' values were calculated beforehand in the DFT code, with the same PAW files. A threshold shift is the vacuum step of a blank, which is the same stack with a layer of HfO₂, less this stack's.", "check_against_measurements": "This method missed its check: for six elements, differences between mean shifts were 0.32 V off, where 0.25 was allowed and predicting no change gives 0.44. That supports a large change's direction, and not its size. The other quantities are unchecked. Measured with Sr alone, in other stacks: the most negative of five caps of unknown dose (Kirsch et al., Applied Physics Letters, 2008), whose shifts were 0.25 to 0.6 V in size (Sivasubramani et al., VLSI Symposium 2007).", "limits": "There is no silicon channel, gate metal or fixed charge, and the layer was put at the interface by hand. The potentials have no explicit long-range electrostatics. PET-MAD's energies favour large dipoles more than r²SCAN's do, so it probably exaggerates differences between layers. The slab's free faces can set its gap. The melt's height is fixed by an assumed volume for each oxide, which the added thickness mostly repeats.", "note": "This is one small glass. Its step scatters from glass to glass by 0.6 to 1.2 V, depending on the layer, so only the mean of many is a prediction. A state's shares are as the DFT code divides it among the atoms, and another division would give other shares.", "zero_of_the_shifts": "The blank only adds HfO₂ to HfO₂, which should shift nothing, yet its vacuum step lies 0.26 ± 0.05 V from that of the stack with no layer, for an unknown cause. So the zero of these shifts is unsure by about that much, and those from the blank were mostly more negative than the measured ones.", "threshold_shift_of_all_cells_V": {"mean": -1.185, "standard_error": 0.085, "cells": 127, "mean_from_the_stack_with_no_layer": -0.909}, "r2SCAN": {"vacuum_step_hafnia_less_silica_eV": 0.27, "slab_gap_eV": 3.724, "highest_filled_state_shares": {"O": 0.95, "Si": 0.0, "Hf": 0.04, "Sr": 0.0}, "lowest_empty_state_shares": {"O": 0.65, "Si": 0.18, "Hf": 0.01, "Sr": 0.15}, "threshold_shift_V": -1.698, "largest_force_left_eV_per_angstrom": 0.119, "dopants": {"Sr": {"effective_coordination_number": 5.17, "oxygen_bond_angstrom": 2.514, "share_of_its_oxygens_on_Si": 0.57, "share_of_its_oxygens_on_Hf": 0.43}}, "Si_O_Si_bridges": 44, "oxygens_on_one_Si": 8, "O_O_bonds": 0}, "structure_from_the_learned_potentials": {"cell_angstrom": [10.5, 10.5, 29.0], "elements": "O Si Si Si O O O Si O O O Si Si O Si O Si Si Si O Si O O Si O O O Si Si O O O O O Si O O Si O O Si O O O O Si O O Si O O O O Si O Si O O O Si Si O O Si O O O O O O O O O O O O O O O Hf O O O Hf O O O Hf O O Hf O Hf O O O O Hf O O O Hf O O Hf O O Hf Hf Hf O O O Hf O Hf O O O O O Hf Hf Hf Hf O O O Hf Hf O O Hf O O O Hf Hf Hf O Hf O O O O Sr Sr Sr O O Sr O Sr O Sr O O Sr Sr O", "tags": "0011110000011011100100011010011000111010011111001101010011111000110111101221211111121212122121112112222112212112212122121212211112221222112122211111111111111111", "positions_angstrom": [[3.377, 3.662, 5.862], [4.443, 4.417, 6.846], [7.158, 6.592, 9.024], [7.125, 1.262, 11.251], [4.849, 5.967, 12.141], [0.813, 8.61, 14.89], [4.053, 10.207, 8.311], [3.452, 9.07, 7.308], [10.32, 10.194, 5.676], [0.429, 7.787, 6.959], [9.6, 4.135, 7.174], [3.079, 10.069, 12.089], [5.064, 10.384, 9.61], [0.727, 4.237, 5.218], [7.182, 2.997, 13.681], [5.009, 3.698, 10.807], [10.141, 7.802, 14.18], [1.226, 7.245, 8.307], [0.24, 4.218, 8.292], [2.544, 5.128, 13.088], [5.361, 7.169, 6.79], [0.87, 9.965, 8.131], [9.397, 2.346, 5.185], [1.175, 8.037, 11.361], [0.69, 1.084, 10.08], [4.699, 8.564, 6.404], [8.363, 2.296, 10.922], [9.644, 3.925, 5.587], [10.428, 0.563, 8.806], [1.591, 9.573, 11.608], [9.065, 10.224, 9.153], [4.219, 6.012, 6.723], [7.773, 5.666, 7.818], [6.551, 6.678, 5.798], [1.63, 1.902, 11.107], [3.021, 5.284, 10.381], [10.172, 3.638, 9.644], [0.819, 9.331, 6.63], [6.623, 1.692, 12.736], [2.749, 7.837, 8.146], [1.814, 3.294, 6.065], [8.06, 7.783, 9.786], [2.66, 1.189, 12.14], [5.844, 1.248, 10.19], [6.821, 4.386, 12.667], [3.181, 5.904, 11.88], [6.019, 4.172, 6.453], [0.948, 5.666, 8.404], [7.838, 9.443, 9.803], [6.406, 9.616, 9.09], [9.992, 1.498, 7.552], [0.036, 7.623, 12.449], [1.41, 1.772, 5.654], [3.667, 3.896, 9.887], [2.364, 9.515, 6.18], [7.235, 5.285, 6.308], [3.646, 9.676, 13.515], [2.609, 2.742, 10.15], [0.725, 7.733, 9.823], [9.627, 3.353, 11.146], [5.871, 4.877, 11.458], [4.112, 3.984, 8.371], [5.928, 7.349, 8.318], [10.37, 1.303, 5.971], [6.775, 5.667, 10.332], [0.46, 2.682, 11.94], [1.483, 3.366, 7.663], [7.659, 10.183, 11.263], [4.192, 9.868, 10.879], [9.419, 4.711, 11.897], [2.616, 7.383, 11.715], [8.346, 4.826, 5.192], [1.514, 9.244, 19.978], [3.311, 5.433, 21.998], [10.31, 0.182, 21.994], [6.479, 4.307, 17.817], [6.81, 7.96, 21.807], [5.052, 4.183, 19.86], [4.933, 1.602, 20.12], [3.29, 8.238, 19.662], [5.028, 6.827, 20.016], [0.743, 4.346, 16.864], [1.529, 0.929, 16.45], [10.311, 3.959, 23.383], [3.146, 9.701, 18.16], [8.559, 2.665, 23.755], [8.646, 4.03, 19.343], [1.56, 1.296, 22.277], [1.547, 1.529, 20.149], [5.059, 7.918, 23.763], [3.311, 3.958, 23.38], [8.338, 9.308, 19.528], [5.062, 1.295, 22.277], [2.879, 3.055, 15.034], [1.606, 6.744, 20.162], [10.474, 6.789, 18.11], [3.309, 2.707, 21.794], [8.643, 0.41, 18.35], [6.761, 1.448, 18.281], [1.564, 5.106, 23.814], [3.31, 0.18, 21.991], [8.56, 6.551, 22.294], [1.56, 2.665, 23.748], [4.944, 6.578, 16.162], [1.615, 5.648, 18.36], [8.561, 10.362, 23.811], [10.311, 5.435, 22.002], [6.879, 7.938, 19.721], [10.309, 9.215, 23.39], [1.459, 0.284, 18.518], [6.855, 7.058, 17.939], [5.06, 2.664, 23.749], [10.303, 2.71, 21.796], [2.115, 2.861, 16.745], [5.061, 5.104, 23.813], [10.256, 8.11, 19.616], [10.301, 7.962, 21.808], [8.558, 7.919, 23.769], [8.594, 6.862, 20.216], [6.809, 2.708, 21.795], [8.71, 2.857, 14.083], [8.56, 1.298, 22.28], [6.787, 3.091, 19.503], [5.062, 6.547, 22.291], [6.812, 3.957, 23.382], [10.361, 9.64, 18.152], [5.3, 9.306, 19.408], [3.337, 4.394, 17.794], [4.938, 0.402, 18.248], [3.31, 9.214, 23.386], [6.812, 5.434, 21.999], [1.562, 10.36, 23.808], [10.22, 2.926, 19.767], [5.059, 10.36, 23.809], [1.558, 7.919, 23.761], [8.562, 5.106, 23.815], [5.124, 5.764, 18.023], [3.435, 3.079, 19.743], [6.81, 9.213, 23.389], [1.482, 4.046, 19.62], [1.56, 6.548, 22.291], [6.811, 0.18, 21.994], [3.308, 7.958, 21.806], [8.595, 1.588, 20.19], [3.326, 1.813, 18.12], [4.447, 4.855, 14.662], [8.685, 5.333, 17.267], [8.298, 6.668, 12.323], [8.202, 10.382, 16.545], [10.262, 1.754, 18.153], [0.378, 4.297, 13.98], [3.118, 7.009, 18.065], [9.987, 0.248, 15.106], [9.732, 6.291, 14.59], [3.074, 8.635, 15.864], [8.724, 8.614, 14.118], [5.082, 10.267, 16.356], [6.837, 8.577, 15.918], [4.504, 1.256, 14.5], [6.051, 3.104, 14.787]]}, "structure_after_r2SCAN": {"cell_angstrom": [10.5, 10.5, 29.0], "elements": "O Si Si Si O O O Si O O O Si Si O Si O Si Si Si O Si O O Si O O O Si Si O O O O O Si O O Si O O Si O O O O Si O O Si O O O O Si O Si O O O Si Si O O Si O O O O O O O O O O O O O O O Hf O O O Hf O O O Hf O O Hf O Hf O O O O Hf O O O Hf O O Hf O O Hf Hf Hf O O O Hf O Hf O O O O O Hf Hf Hf Hf O O O Hf Hf O O Hf O O O Hf Hf Hf O Hf O O O O Sr Sr Sr O O Sr O Sr O Sr O O Sr Sr O", "tags": "0011110000011011100100011010011000111010011111001101010011111000110111101221211111121212122121112112222112212112212122121212211112221222112122211111111111111111", "positions_angstrom": [[3.377, 3.662, 5.862], [4.443, 4.417, 6.846], [7.159, 6.601, 9.019], [7.09, 1.312, 11.203], [4.83, 6.05, 12.087], [0.66, 8.777, 14.793], [4.053, 10.207, 8.311], [3.452, 9.07, 7.308], [10.32, 10.194, 5.676], [0.429, 7.787, 6.959], [9.6, 4.135, 7.174], [3.057, 10.132, 12.034], [5.071, 10.417, 9.586], [0.727, 4.237, 5.218], [7.088, 3.042, 13.627], [4.957, 3.729, 10.822], [9.998, 7.982, 14.073], [1.226, 7.245, 8.307], [0.24, 4.218, 8.292], [2.486, 5.241, 12.997], [5.361, 7.169, 6.79], [0.87, 9.965, 8.131], [9.397, 2.346, 5.185], [1.144, 8.112, 11.309], [0.674, 1.132, 10.06], [4.699, 8.564, 6.404], [8.331, 2.336, 10.873], [9.644, 3.925, 5.587], [10.428, 0.563, 8.806], [1.576, 9.65, 11.515], [9.069, 10.219, 9.14], [4.219, 6.012, 6.723], [7.773, 5.666, 7.818], [6.551, 6.678, 5.798], [1.577, 1.974, 11.1], [3.032, 5.373, 10.314], [10.152, 3.648, 9.63], [0.819, 9.331, 6.63], [6.545, 1.75, 12.659], [2.749, 7.837, 8.146], [1.814, 3.294, 6.065], [8.043, 7.804, 9.776], [2.632, 1.255, 12.098], [5.848, 1.299, 10.098], [6.791, 4.44, 12.624], [3.164, 6.004, 11.812], [6.019, 4.172, 6.453], [0.948, 5.666, 8.404], [7.829, 9.467, 9.796], [6.399, 9.624, 9.075], [9.992, 1.498, 7.552], [-0.018, 7.723, 12.366], [1.41, 1.772, 5.654], [3.636, 3.948, 9.883], [2.364, 9.515, 6.18], [7.235, 5.285, 6.308], [3.605, 9.749, 13.461], [2.537, 2.836, 10.144], [0.687, 7.766, 9.781], [9.573, 3.403, 11.129], [5.829, 4.922, 11.436], [4.112, 3.984, 8.371], [5.928, 7.349, 8.318], [10.37, 1.303, 5.971], [6.745, 5.677, 10.3], [0.392, 2.722, 11.934], [1.483, 3.366, 7.663], [7.628, 10.237, 11.233], [4.206, 9.933, 10.863], [9.362, 4.793, 11.819], [2.605, 7.482, 11.623], [8.346, 4.826, 5.192], [1.165, 9.592, 19.77], [2.966, 5.808, 21.782], [9.965, 0.556, 21.779], [6.144, 4.633, 17.59], [6.465, 8.335, 21.592], [4.741, 4.545, 19.649], [4.616, 1.976, 19.914], [2.949, 8.584, 19.474], [4.698, 7.172, 19.81], [0.491, 4.698, 16.591], [1.239, 1.259, 16.257], [9.966, 4.334, 23.168], [2.824, 10.039, 17.982], [8.214, 3.04, 23.539], [8.323, 4.374, 19.118], [1.216, 1.67, 22.062], [1.201, 1.884, 19.928], [4.715, 8.292, 23.548], [2.966, 4.332, 23.165], [7.976, 9.671, 19.257], [4.717, 1.669, 22.062], [2.67, 3.288, 14.903], [1.265, 7.091, 19.93], [10.151, 7.135, 17.884], [2.964, 3.081, 21.578], [8.311, 0.773, 18.096], [6.427, 1.776, 18.069], [1.219, 5.48, 23.599], [2.966, 0.554, 21.776], [8.216, 6.926, 22.079], [1.215, 3.04, 23.533], [4.657, 6.862, 15.975], [1.298, 6.001, 18.132], [8.216, 10.736, 23.596], [9.966, 5.81, 21.786], [6.544, 8.306, 19.523], [9.965, 9.589, 23.174], [1.122, 0.608, 18.321], [6.523, 7.406, 17.743], [4.716, 3.038, 23.534], [9.958, 3.085, 21.581], [1.83, 3.17, 16.582], [4.716, 5.479, 23.598], [9.909, 8.456, 19.395], [9.957, 8.336, 21.593], [8.213, 8.293, 23.554], [8.258, 7.233, 19.993], [6.464, 3.083, 21.579], [8.629, 2.901, 13.971], [8.215, 1.673, 22.064], [6.47, 3.414, 19.296], [4.718, 6.921, 22.076], [6.467, 4.332, 23.167], [10.026, 9.978, 17.928], [4.941, 9.661, 19.291], [3.04, 4.732, 17.598], [4.609, 0.726, 18.104], [2.966, 9.588, 23.171], [6.468, 5.808, 21.784], [1.217, 10.735, 23.593], [9.89, 3.258, 19.555], [4.715, 10.735, 23.594], [1.213, 8.293, 23.546], [8.218, 5.481, 23.6], [4.814, 6.1, 17.882], [3.121, 3.444, 19.546], [6.466, 9.587, 23.174], [1.145, 4.387, 19.361], [1.216, 6.922, 22.076], [6.467, 0.555, 21.779], [2.963, 8.333, 21.591], [8.249, 1.948, 19.954], [3.032, 2.146, 17.935], [4.338, 4.989, 14.664], [8.356, 5.688, 17.093], [8.21, 6.747, 12.296], [7.905, 10.725, 16.287], [9.937, 2.093, 17.926], [0.289, 4.499, 13.924], [2.818, 7.338, 17.87], [9.785, 0.478, 14.939], [9.536, 6.475, 14.461], [2.915, 8.81, 15.769], [8.598, 8.799, 13.924], [4.83, 10.514, 16.246], [6.578, 8.892, 15.691], [4.252, 1.444, 14.42], [5.931, 3.179, 14.697]]}, "run_times": ["melt and quench of 2 cells with the learned potential PET-MAD, 64 runs (160 atoms): 2,060 to 5,392 s each on 4 vCPUs (AMD EPYC, Intel Xeon).", "r²SCAN relaxation, 127 runs (160 atoms): 83 to 706 s each on 16 vCPUs (AMD EPYC, Intel Xeon).", "HSE06 single point, 4 runs (160 atoms): 406 to 810 s each on 16 vCPUs (AMD EPYC, Intel Xeon)."]}